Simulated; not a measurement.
{"formula": "LaTa2O5N", "space_group": "P2_1", "property": "elastic stiffness", "method": {"name": "r²SCAN, from the stresses under strains of about 1% with the atoms relaxed, at 0 K", "program": "dft", "known_error": "In our tests of r²SCAN on semiconductors and insulators without moments, the bulk modulus was typically 6% from the measured one (167 crystals), and the shear modulus 4%, mostly too high (57)."}, "notes": ["The constants are the independent ones, in Voigt's notation, with x along a and y in the plane of a and b.", "The first three moduli are a polycrystal's, as Hill's means of Reuss's and Voigt's bounds, and they give the sound speeds and the Debye temperature. The hydrostatic bulk modulus is a single crystal's, in the limit of zero pressure. The minimum conductivity is Cahill's estimate of what vibrations alone would carry in the same solid fully disordered, at high temperature, and isn't the crystal's.", "An elastically stable crystal can still have unstable vibrations.", "The values leave out spin–orbit coupling.", "The remaining notes are on the crystal's structure and ground state.", "The gap in r²SCAN is typically 20 to 30% too narrow, by our tests."], "structure": {"cell": {"a": 5.508, "b": 11.182, "c": 7.665, "beta": 90.1}, "sites": [["La", "2a", 0.2038, 0, -0.0008], ["La", "2a", 0.2912, 0.9258, 0.5009], ["Ta", "2a", 0.2072, 0.3189, 0.2525], ["Ta", "2a", 0.2222, 0.3249, 0.747], ["Ta", "2a", 0.2864, 0.6178, 0.7436], ["Ta", "2a", 0.2912, 0.61, 0.253], ["O", "2a", 0.0248, 0.496, 0.2853], ["O", "2a", 0.0307, 0.4921, 0.7165], ["O", "2a", 0.1059, 0.3474, 0.9994], ["O", "2a", 0.1199, 0.7556, 0.2987], ["O", "2a", 0.2089, 0.6099, 0.0012], ["O", "2a", 0.3789, 0.1739, 0.1916], ["O", "2a", 0.3818, 0.1762, 0.809], ["O", "2a", 0.3998, 0.5907, 0.4989], ["O", "2a", 0.4749, 0.4468, 0.2139], ["O", "2a", 0.4885, 0.4375, 0.788], ["N", "2a", 0.1245, 0.7603, 0.6997], ["N", "2a", 0.2979, 0.3216, 0.5008]], "relaxed_in": "r²SCAN", "starting_structure": "a calculated one from the Materials Project"}, "values": {"bulk_modulus_GPa": 178, "shear_modulus_GPa": 90.7, "young_modulus_GPa": 233, "poisson_ratio": 0.28, "elastically_stable": true, "elastic_constants_GPa": {"C11": 286, "C12": 139, "C13": 119, "C22": 259, "C23": 82.3, "C33": 390, "C44": 72.9, "C55": 100, "C66": 97.3, "C15": -1.3, "C25": -0.5, "C35": -0.1, "C46": -0.8}, "density_g_per_cm3": 8.37, "hydrostatic_bulk_modulus_GPa": 176, "bulk_modulus_bounds_GPa": [176, 179], "shear_modulus_bounds_GPa": [87.8, 93.6], "universal_anisotropy_index": 0.35, "bulk_over_shear_modulus": 1.96, "young_moduli_along_x_y_z_GPa": [196, 189, 337], "linear_compressibilities_along_x_y_z_per_TPa": [1.65, 2.49, 1.54], "longitudinal_sound_speed_km_per_s": 5.97, "transverse_sound_speed_km_per_s": 3.29, "mean_sound_speed_km_per_s": 3.67, "debye_temperature_K": 463, "minimum_lattice_thermal_conductivity_W_per_m_K": 1.3}, "ground_state": {"method": "r²SCAN", "program": "dft", "energy_above_hull_meV_per_atom": 26, "magnetic_order": "none"}, "run_times": {"this_property": ["r²SCAN relaxation in a fixed cell for the elastic constants, 9 runs (36 atoms, 54 k-points): from 34 s (6 steps) to 4.2 min (7 steps) on 16 vCPUs, summing to 14 min."]}}